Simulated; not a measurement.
{"formula": "Ti4GeC2As", "space_group": "P-6m2", "property": "optical response and colour of a metal", "method": {"name": "r²SCAN", "program": "dft", "known_error": "In our tests on 21 metals, its reflectance near 633 nm missed the measured one by 4 percentage points in the median, but by 19 to 28 in copper, TiN and AuAl₂, and in an earlier test by 38 in VN."}, "notes": ["The spectrum is that of independent particles, without local fields or spin–orbit coupling. The free electrons' damping isn't calculated, but taken as 0.1 eV. The transitions between bands are smeared by 0.1 eV, and their lifetimes, which would smooth peaks and dips, are left out.", "A reflectance is a flat surface's at normal incidence, and the colour is that of its mirror reflection in daylight. They and ε are means over polarisations. The film is free-standing and has that mean ε, and the sunlight is AM1.5G. The sphere is far smaller than the wavelength, and a value for a range is a mean over photon energy.", "The lowest plasmon is taken as the first energy at which ε₁ rises through zero with an ε₂ under 2, or under 5 if that zero is sharp. The strongest peak of energy loss can lie far higher. Over 8 eV ε₁ often grazes zero, so the plasmon can be many eV wide, and another zero could have counted. Its energy hasn't been tested against measurement."], "values": {"unscreened_plasma_energy_of_free_electrons_eV": 3.35, "least_unscreened_plasma_energy_over_polarisations_eV": 2.47, "polarisation_of_plasmon_and_onset": "across c", "lowest_plasmon_eV": 20.38, "interband_onset_eV": null, "reflectance_percent": {"450 nm": 46, "550 nm": 47, "633 nm": 48, "650 nm": 50}, "permittivity_at_633_nm": {"ε1": 2.5, "ε2": 16}, "interband_ε2": {"0.5 eV": 51, "0.75 eV": 34, "1 eV": 27, "1.25 eV": 29, "1.5 eV": 28, "2 eV": 16, "3 eV": 16, "5 eV": 13}, "colour_CIELAB": {"L*": 74, "a*": 1, "b*": 2, "C*": 2}, "sunlight_absorbed_by_an_opaque_piece_percent": 46, "daylight_through_a_10_nm_film_percent": 27, "width_of_hyperbolic_range_eV": 0.0, "absorption_of_a_small_sphere_in_water_um2_per_um3": {"400 to 700 nm": 13, "700 to 1350 nm": 5.1}, "mean_interband_ε2_from_800_to_2500_nm": 32}, "structure": {"cell": {"a": 3.149, "c": 12.391}, "sites": [["Ti", "2g", 0, 0, 0.3499], ["Ti", "2h", "1/3", "2/3", 0.1659], ["Ge", "1a", 0, 0, 0], ["C", "2i", "2/3", "1/3", 0.257], ["As", "1d", "1/3", "2/3", 0.5]], "relaxed_in": "r²SCAN", "starting_structure": "a calculated one from the Open Quantum Materials Database"}, "ground_state": {"method": "r²SCAN", "program": "dft", "energy_above_hull_meV_per_atom": 32, "magnetic_order": "none"}, "notes_on_the_results": {"notes": ["The free electrons' plasma energy is 3.35 eV (3.7 across c and 2.5 along c). The plasmon is given for light polarised across c, where the crystal conducts best. That polarisation's ε₁ first rises through zero at 0.89 eV, but with an ε₂ of 27 that is too damped to count as a plasmon. The lowest zero that is sharp, or has little loss, is the plasmon at 20.38 eV.", "For light polarised across c, the ε₂ of the transitions between bands is already over 1 at 0.3 eV, the lowest energy that is looked at, so no onset is given. A clear window, in which it stays under 1 just above the plasmon, is looked for only where the plasmon lies under 5 eV.", "At 633 nm, depending on the polarisation, it reflects 49% across c and 47% along c, a contrast of 2 points.", "The absorption of a small sphere of it in water has no strong, clear peak between 0.5 and 5 eV, but rises to 39 μm² per μm³ by 5 eV. The sphere's plasmon needs ε₁ near −3.5 and a small ε₂.", "From 4.21 eV to 5.31 eV, ε₁ is negative for one polarisation and positive for another, and that is the widest of several such stretches. But to count as hyperbolic it has to be larger in size than ε₂ in both, and no such range is 0.05 eV wide. Within that stretch it comes nearest at 5.08 eV, where ε is −3.7 + 12i across c and 2.8 + 14i along c."]}, "run_times": {"this_property": ["r²SCAN single point with independent-particle optics (8 atoms, 784 k-points, 97 bands, k·p interpolation between the k-points): 66 s on 4 vCPUs (AMD EPYC)."]}}